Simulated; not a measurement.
{"formula": "Na2HfWO6", "space_group": "R-3", "property": "band gap", "method": {"name": "HSE06, without phonons or spin–orbit coupling, but for the values that name the coupling", "program": "dft", "known_error": "In our tests on 25 oxides of early transition metals to which it gave 2 to 4 eV, HSE06 missed the measured gap, mostly an edge of absorption, by 0.4 eV on average, and was usually too wide."}, "notes": ["HSE06's band edges were sought on its k-mesh, at points where the ground state's bands lie at or near their edges, and where its own levels pointed to a narrower gap. So a place that symmetry doesn't fix is usually taken from those bands, and is only rough.", "The change that spin–orbit coupling makes to the gap is from HSE06 made self-consistent with it.", "Coordinates of k are in the reciprocal axes of the conventional cell."], "structure": {"cell": {"a": 5.514, "c": 13.636}, "sites": [["Na", "6c", 0, 0, 0.2514], ["Hf", "3a", 0, 0, 0], ["W", "3b", 0, 0, 0.5], ["O", "18f", 0.0144, 0.4386, 0.2472]], "relaxed_in": "r²SCAN", "starting_structure": "a calculated one, made by putting other elements into a structure from the Materials Project or the Crystallography Open Database and relaxing it with the learned potential PET-OMat"}, "values": {"band_gap_eV": 3.89, "gap_type": "indirect, but nearly direct", "valence_top_at": "near k = (0, 0.19, 0.11)", "conduction_bottom_at": "zone-boundary point k = (0, 0.5, 1)", "least_direct_gap_eV": 3.92, "least_direct_gap_at": "zone-boundary point k = (0, 0.5, 1)", "band_gap_with_spin_orbit_eV": 3.78, "least_direct_gap_with_spin_orbit_eV": 3.8}, "ground_state": {"method": "r²SCAN", "program": "dft", "energy_above_hull_meV_per_atom": 34, "band_gap_eV": 2.91, "band_gap_with_spin_orbit_eV": 2.8, "magnetic_order": "none"}, "run_times": {"this_property": ["HSE06 single point with band energies, 2 runs (10 atoms): 7 s (4×4×4 k-mesh, bands at 1 k-point) and 10 s (3×3×3 k-mesh, bands at 3 k-points) on 16 vCPUs (AMD EPYC).", "HSE06+SOC single point with band energies (10 atoms, 3×3×3 k-mesh, bands at 3 k-points): 34 s on 16 vCPUs (AMD EPYC 9R45).", "Together these used 14 vCPU-minutes."]}}